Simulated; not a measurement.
{"formula": "Cu2GeS3", "space_group": "Imm2", "property": "core-level binding energy in X-ray photoemission", "of": {"line": "Cu 2p3/2"}, "method": {"name": "HSE06 without the valence electrons' spin–orbit coupling, with a core electron taken out of one atom in a supercell of 48 atoms, and the valence electrons relaxed (ΔSCF)", "program": "dft", "known_error": "In our tests without moments, this calculation in HSE06 put 15 measured lines of elements past Ti too low by 0.4 to 2.8 eV, so only differences between one element's crystals should be set against measurements."}, "notes": ["Counted from the valence band's top, an energy tells as much of that top as of the atom's charge, and a spectrum that is counted from the Fermi level would lie higher.", "The energies are the calculation's own, with no measured line to set their scale. In the supercell, the DFT code's search for a lower state of the electrons was off. Satellites, vibrations and surfaces are left out.", "The remaining notes are on the crystal's structure and ground state.", "r²SCAN puts Cu's and Ag's filled d levels too high, so such a compound's gap is typically 0.6 to 1.1 eV too narrow, and can close."], "caution": "Some of these results are doubtful; see the notes after them.", "structure": {"cell": {"a": 3.748, "b": 11.104, "c": 5.277}, "sites": [["Cu", "4d", 0, 0.3334, 0], ["Ge", "2a", 0, 0, 0.0305], ["S", "2b", 0, 0.5, 0.2591], ["S", "4d", 0, 0.1678, 0.2563]], "relaxed_in": "r²SCAN", "starting_structure": "a calculated one from the Materials Project"}, "values": {"binding_energy_from_the_valence_band_top_eV": null, "counted_from": "the valence band's top"}, "ground_state": {"method": "r²SCAN", "program": "dft", "energy_above_hull_meV_per_atom": 11, "magnetic_order": "none"}, "notes_on_the_results": {"notes": ["The hole leaves the supercell charged, and the permittivity with which that is corrected for couldn't be calculated. So the energies are too low, by up to about 1.5 eV in a supercell of the usual size, and aren't counted as this crystal's values. The range over the sites needs no such correction.", "These are the figures that aren't counted. Cu 929.80 eV.", "In HSE06 it has a gap of 0.6 eV on this calculation's k-points, where its ground state's own bands leave none. The zero is that of those few points."]}, "run_times": {"this_property": ["HSE06 single point (6 atoms, 192 k-points): 50 s on 16 vCPUs (AMD EPYC).", "HSE06 ΔSCF core-level binding energy from a ground state and a spin-polarised core-hole run (48 atoms, 8 k-points): 11 min on 32 vCPUs (AMD EPYC).", "r²SCAN single point, 2 runs (6 atoms): 3 s (64 k-points) and 13 s (256 k-points) on 4 vCPUs (AMD EPYC).", "r²SCAN ΔSCF core-level binding energy from a ground state and a spin-polarised core-hole run (48 atoms, 32 k-points): 2.1 min on 16 vCPUs (AMD EPYC).", "Together these used 6.5 vCPU-hours."]}}